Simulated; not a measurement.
{"material": "amorphous Sb₃₄Ge₃₁Te₃₅", "family": "infrared chalcogenide glasses", "design": {"base": "Ge", "second": "Te", "second_percent": 35, "third": "Sb", "third_percent": 34, "fourth": null, "fourth_percent": 0}, "nominal_atomic_percent": {"Ge": 31.0, "Sb": 34.0, "Te": 35.0}, "method": "One cell of this glass, which learned potentials quenched from the melt and DFT then relaxed. One cell's values scatter about the glass's. The melts were cooled under a load, which was chosen to bring six trial glasses near their measured densities. So fast a quench leaves more disorder than a real glass has, and the composition may really crystallise or unmix. The cells were relaxed in r²SCAN+rVV10 at one k-point, without spin, first by VASP and then more tightly by our DFT code, which moved this cell's atoms by up to 0.03 Å. The density, the neighbours, the spectrum and HSE06's levels are our DFT code's, of the cells as it left them. The moduli, the formation energy and any dielectric constant are VASP's, of the cells as VASP had left them. A cell counts as relaxed if no force is over 0.15 eV/Å. A learned potential proposes how the ions follow a strain or a field, and directions in which it slides are pinned. That can leave one cell's modulus a fifth too high. The moduli are Voigt's averages, an upper bound. Neighbours are counted within 0.4 Å of the sum of their covalent radii but not across four-membered rings, and their means are over the atoms. The mean bond length averages each kind of bond's median. The formation energy is from the elements' crystals and molecules, whose runs had their own cutoff and k-meshes, with no correction. The electrons' responses are plain r²SCAN's. The spectrum is our DFT code's, of independent electrons on a 2×2×2 mesh, with the empty bands raised by HSE06's shift. Tauc's line is fitted where α is 100,000 to 400,000 per cm. The index is at 1550 nm, from that spectrum alone. The index leaves out the defects' absorption, below the Tauc gap or under 0.25 eV in r²SCAN. A nearly gapless cell's index can be a fifth from the others'. In plain r²SCAN this cell's gap is 0.34 eV at Γ, but 0.02 eV on the spectrum's mesh, so a gap at Γ overstates its band gap.", "check_against_measurements": {"summary": "Against measurements on chalcogenide films and glasses, this method's mean error, and its root-mean-square error in a change, were: density 3% low and 4% (32 cases, and 1 with no value); Young's modulus 14% low and 20% (32 cases); index 7% high and 11% (18 cases); dielectric constant κ 4% high and 24% (8 cases, and 2 with no value); Tauc gap 22% low and 29% (27 cases). Over amorphous materials of all sorts, they were 1% high and 2% for 50 bond lengths, and 1% high and 13% for 53 coordination numbers. Between like materials the Tauc gap did no better than predicting no change. There were too few cases to judge dielectric constant κ. No formation energy or thermal conductivity was compared. The check didn't have our DFT code's relaxation, spectra and levels, so the errors with those are untested.", "properties": {"density": {"bar": "met", "least_change_taken_as_resolved": "10%"}, "Young's modulus": {"bar": "missed, with an error in a change of 20%, against a bar of 13% and 44% for predicting no change", "least_change_taken_as_resolved": "22%"}, "refractive index": {"bar": "missed, with an error in a change of 11%, against a bar of 3.5% and 22% for predicting no change", "least_change_taken_as_resolved": "13%"}, "mean bond length": {"bar": "missed, with an error in a change of 2.7% among films, against a bar of 2% and 22% for predicting no change", "least_change_taken_as_resolved": "4%"}, "mean coordination number": {"bar": "missed, with an error in a change of 13% (15% among films), against a bar of 10% and 69% for predicting no change", "least_change_taken_as_resolved": "17%"}}, "failed": {"Tauc gap, between like materials": "an error in a change of 29%, against a bar of 9% and 24% for predicting no change"}}, "atoms_in_the_cell": {"Ge": 31, "Sb": 34, "Te": 35}, "density_g_per_cm3": 5.764, "youngs_modulus_gpa": null, "mean_coordination": 3.06, "mean_bond_length_angstrom": 2.735, "formation_energy_ev_per_atom": 0.089, "refractive_index": 5.296, "tauc_gap_ev": 0.38, "bulk_modulus_gpa": null, "shear_modulus_gpa": null, "hse06_gap_between_levels_at_gamma_ev": 0.469, "failures": ["It gave no response to a field. As VASP had left it, its gap in r²SCAN is under 0.25 eV, which is too narrow for a finite field."], "structure_from_the_learned_potential": {"cubic_cell_side_angstrom": 14.547, "positions_angstrom": {"Ge": [[5.982, 3.672, 12.694], [9.042, 8.717, 10.932], [9.948, 3.747, 14.038], [11.656, 3.099, 12.344], [2.175, 9.937, 11.373], [11.471, 7.403, 14.255], [3.097, 4.05, 4.766], [1.245, 6.712, 13.182], [11.313, 3.8, 1.543], [14.271, 11.179, 1.309], [14.324, 12.05, 6.524], [9.33, 6.123, 14.196], [4.671, 7.855, 4.044], [11.309, 10.174, 7.971], [12.574, 10.714, 12.178], [10.07, 13.577, 13.193], [2.625, 6.508, 4.143], [10.681, 9.195, 12.731], [9.765, 0.213, 0.799], [7.977, 8.917, 2.753], [5.451, 7.19, 12.747], [2.531, 7.724, 0.533], [13.454, 6.033, 13.689], [0.364, 12.089, 8.963], [5.464, 3.513, 5.353], [5.539, 8.857, 1.973], [5.66, 3.304, 7.824], [6.246, 1.6, 3.929], [7.918, 6.921, 12.293], [9.363, 11.021, 2.587], [14.27, 6.01, 5.727]], "Sb": [[7.221, 12.547, 5.987], [8.493, 8.483, 5.423], [5.597, 7.66, 9.205], [6.292, 6.159, 5.356], [6.588, 9.645, 7.295], [10.69, 5.676, 3.378], [8.179, 6.294, 2.089], [0.464, 0.994, 4.867], [13.17, 10.592, 4.614], [12.752, 14.186, 9.639], [7.799, 12.12, 13.124], [4.126, 0.104, 3.14], [13.889, 4.076, 0.917], [3.306, 2.925, 9.111], [8.419, 0.122, 4.44], [4.091, 6.063, 7.426], [3.876, 13.173, 10.043], [11.111, 1.453, 2.799], [2.164, 0.299, 8.41], [7.314, 5.444, 8.356], [6.767, 0.989, 8.518], [7.617, 10.952, 10.365], [1.162, 9.972, 3.283], [9.285, 0.952, 7.158], [0.683, 7.17, 2.433], [2.876, 0.872, 13.466], [4.15, 5.327, 11.337], [7.975, 1.971, 14.263], [4.199, 9.943, 5.624], [7.918, 13.144, 1.798], [12.224, 3.149, 7.05], [13.307, 14.044, 3.111], [3.516, 10.251, 0.704], [10.888, 1.882, 10.047]], "Te": [[13.497, 1.869, 13.729], [11.572, 11.629, 1.189], [9.754, 12.208, 9.101], [8.011, 4.509, 11.027], [12.946, 5.66, 7.984], [9.854, 11.182, 5.207], [2.31, 4.315, 13.209], [13.44, 9.913, 9.79], [12.778, 14.21, 6.482], [5.666, 11.62, 3.804], [4.962, 6.478, 0.732], [12.676, 5.259, 11.373], [2.135, 12.918, 12.283], [4.9, 14.335, 6.735], [5.001, 14.33, 0.463], [8.513, 9.643, 14.186], [9.518, 3.603, 6.255], [9.996, 7.926, 8.685], [1.916, 7.674, 6.463], [4.734, 9.759, 12.578], [2.809, 10.796, 8.801], [0.022, 9.782, 13.658], [12.543, 8.197, 5.882], [12.641, 13.339, 12.561], [1.704, 7.34, 10.68], [7.04, 3.252, 2.077], [13.259, 3.444, 4.432], [4.929, 1.47, 11.51], [0.239, 1.506, 10.152], [1.837, 12.826, 5.116], [11.668, 8.112, 2.213], [2.365, 2.425, 2.794], [0.684, 13.618, 1.056], [1.579, 3.592, 6.831], [8.833, 0.586, 11.426]]}}, "structure_relaxed_by_dft": {"cubic_cell_side_angstrom": 14.625, "positions_angstrom": {"Ge": [[5.9, 3.768, 12.791], [9.066, 8.638, 11.004], [10.022, 3.75, 14.136], [11.715, 3.155, 12.395], [2.238, 9.982, 11.454], [11.538, 7.465, 14.361], [3.153, 4.002, 4.677], [1.256, 6.806, 13.145], [11.44, 3.837, 1.539], [14.308, 11.239, 1.293], [14.417, 12.05, 6.546], [9.423, 6.13, 14.314], [4.707, 7.877, 4.055], [11.113, 10.231, 8.043], [12.575, 10.773, 12.159], [10.064, 13.679, 13.328], [2.692, 6.489, 4.111], [10.732, 9.201, 12.771], [9.787, 0.28, 0.853], [8.083, 8.944, 2.814], [5.494, 7.144, 12.807], [2.556, 7.762, 0.465], [13.547, 6.14, 13.767], [0.311, 12.063, 9.03], [5.514, 3.538, 5.336], [5.649, 8.767, 1.981], [5.664, 3.397, 7.831], [6.306, 1.58, 3.943], [7.969, 6.894, 12.434], [9.391, 11.143, 2.613], [14.25, 6.201, 5.653]], "Sb": [[7.326, 12.672, 6.052], [8.515, 8.617, 5.525], [5.621, 7.757, 9.289], [6.259, 6.189, 5.463], [6.489, 9.759, 7.333], [10.892, 5.754, 3.382], [8.366, 6.331, 2.16], [0.409, 0.923, 4.952], [13.257, 10.58, 4.574], [12.737, 14.231, 9.754], [7.777, 12.192, 13.217], [4.133, 0.07, 3.194], [13.993, 4.102, 0.833], [3.304, 2.873, 9.095], [8.518, 0.107, 4.435], [4.099, 6.084, 7.531], [3.859, 13.294, 10.085], [11.202, 1.515, 2.837], [2.121, 0.315, 8.397], [7.375, 5.54, 8.502], [6.838, 1.114, 8.558], [7.606, 10.831, 10.49], [1.201, 9.951, 3.23], [9.333, 1.075, 7.101], [0.753, 7.181, 2.409], [2.934, 0.878, 13.548], [4.226, 5.319, 11.279], [8.014, 1.994, 14.35], [4.166, 10.01, 5.572], [7.943, 13.205, 1.744], [12.321, 3.236, 7.12], [13.337, 14.154, 3.091], [3.674, 10.224, 0.731], [10.901, 1.904, 10.123]], "Te": [[13.663, 1.958, 13.68], [11.563, 11.547, 1.097], [9.738, 12.224, 9.342], [8.029, 4.502, 11.141], [13.284, 5.697, 8.061], [9.97, 11.189, 5.245], [2.313, 4.406, 13.125], [13.302, 9.961, 9.742], [12.794, 14.204, 6.598], [5.771, 11.71, 3.866], [4.942, 6.439, 0.684], [12.706, 5.372, 11.447], [2.143, 13.056, 12.349], [5.012, 14.367, 6.88], [5.023, 14.442, 0.509], [8.593, 9.73, 14.239], [9.603, 3.756, 6.322], [10.098, 7.827, 8.799], [1.924, 7.657, 6.424], [4.825, 9.739, 12.7], [2.826, 10.865, 8.912], [14.611, 9.917, 13.661], [12.576, 8.31, 6.014], [12.632, 13.365, 12.685], [1.566, 7.539, 10.635], [7.04, 3.254, 2.091], [13.378, 3.418, 4.542], [4.974, 1.459, 11.603], [0.206, 1.433, 10.184], [1.862, 12.846, 5.146], [11.8, 8.244, 2.21], [2.282, 2.292, 2.802], [0.614, 13.708, 1.057], [1.703, 3.684, 6.82], [8.895, 0.546, 11.468]]}}, "structure_as_vasp_had_left_it": {"cubic_cell_side_angstrom": 14.636, "positions_angstrom": {"Ge": [[5.903, 3.772, 12.8], [9.073, 8.645, 11.011], [10.033, 3.754, 14.148], [11.726, 3.159, 12.403], [2.238, 9.996, 11.47], [11.547, 7.472, 14.372], [3.159, 4.001, 4.675], [1.259, 6.813, 13.155], [11.453, 3.842, 1.544], [14.326, 11.256, 1.3], [14.429, 12.062, 6.548], [9.429, 6.135, 14.329], [4.71, 7.882, 4.057], [11.117, 10.234, 8.038], [12.59, 10.781, 12.166], [10.08, 13.681, 13.345], [2.693, 6.49, 4.114], [10.741, 9.212, 12.781], [9.799, 0.285, 0.853], [8.089, 8.948, 2.817], [5.497, 7.152, 12.814], [2.558, 7.768, 0.468], [13.56, 6.147, 13.779], [0.311, 12.075, 9.037], [5.519, 3.533, 5.344], [5.655, 8.774, 1.982], [5.671, 3.398, 7.844], [6.31, 1.575, 3.948], [7.974, 6.9, 12.446], [9.397, 11.15, 2.606], [14.265, 6.199, 5.66]], "Sb": [[7.333, 12.672, 6.056], [8.515, 8.622, 5.536], [5.62, 7.763, 9.306], [6.267, 6.192, 5.47], [6.478, 9.776, 7.342], [10.91, 5.761, 3.395], [8.372, 6.327, 2.172], [0.415, 0.93, 4.958], [13.271, 10.593, 4.568], [12.741, 14.232, 9.757], [7.778, 12.205, 13.227], [4.135, 0.054, 3.193], [14.013, 4.106, 0.838], [3.306, 2.872, 9.113], [8.534, 0.11, 4.439], [4.101, 6.081, 7.541], [3.864, 13.305, 10.09], [11.21, 1.517, 2.846], [2.118, 0.312, 8.396], [7.386, 5.551, 8.505], [6.845, 1.106, 8.576], [7.597, 10.834, 10.492], [1.222, 9.96, 3.24], [9.346, 1.079, 7.112], [0.746, 7.187, 2.413], [2.926, 0.883, 13.561], [4.224, 5.326, 11.277], [8.017, 1.998, 14.353], [4.146, 10.021, 5.569], [7.947, 13.223, 1.746], [12.331, 3.239, 7.141], [13.356, 14.165, 3.091], [3.671, 10.237, 0.741], [10.905, 1.905, 10.126]], "Te": [[13.677, 1.958, 13.689], [11.567, 11.551, 1.082], [9.726, 12.236, 9.332], [8.042, 4.505, 11.148], [13.299, 5.707, 8.074], [9.98, 11.197, 5.246], [2.315, 4.406, 13.136], [13.311, 9.964, 9.745], [12.799, 14.215, 6.596], [5.771, 11.72, 3.86], [4.946, 6.439, 0.683], [12.723, 5.377, 11.453], [2.138, 13.068, 12.355], [5.015, 14.373, 6.889], [5.028, 14.449, 0.499], [8.591, 9.733, 14.249], [9.61, 3.767, 6.331], [10.103, 7.824, 8.804], [1.929, 7.666, 6.434], [4.831, 9.755, 12.715], [2.829, 10.871, 8.916], [14.626, 9.922, 13.674], [12.585, 8.322, 6.018], [12.653, 13.378, 12.691], [1.573, 7.547, 10.641], [7.036, 3.257, 2.093], [13.386, 3.425, 4.553], [4.972, 1.461, 11.604], [0.198, 1.435, 10.184], [1.868, 12.86, 5.145], [11.812, 8.259, 2.211], [2.281, 2.285, 2.802], [0.628, 13.729, 1.049], [1.709, 3.685, 6.824], [8.9, 0.542, 11.485]]}}, "notes_on_the_results": {"why_null": "Values of youngs_modulus_gpa, bulk_modulus_gpa and shear_modulus_gpa that aren't known to be sound are left out."}, "run_times": ["melt and quench on a learned NEP in LAMMPS, and an anneal on PET-MAD-S 1.6, 6 runs (100 atoms): 921 to 1,189 s each on 4 vCPUs (AMD EPYC, Intel Xeon).", "r²SCAN+rVV10 relaxation in our DFT code, 6 runs (100 atoms): 65 to 177 s each on 8 vCPUs (AMD EPYC).", "r²SCAN optical spectrum and HSE06 levels in our DFT code, 6 runs (100 atoms): 108 to 190 s each on 16 vCPUs (AMD EPYC, Intel Xeon)."]}